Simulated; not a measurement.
{"formula": "PbSe", "space_group": "Fm-3m", "property": "a dopant's or impurity's charge states, levels and formation energy", "of": {"defect": "interstitial Mg"}, "series": ["Guests between the atoms in PbSe (Fm-3m)", "Mg between the atoms in different crystals"], "results": {"r²SCAN+rVV10": {"method": {"name": "r²SCAN+rVV10 supercell at one k-point, searched from several starting structures in PBEsol, corrected for its size, and set against HSE06's band edges, with the energies of the states that are stable or nearly so from a larger supercell of 128 atoms at four k-points", "program": "VASP 6.6.1 for the supercells and the alignment of the band edges, and our DFT code for the host's permittivities, gap in HSE06 and competing phases, with our own scripts for the search, the relaxations and the size correction", "known_error": "As it's run here, against 10 measured levels of interstitials (all in Si or Ge), this method was 0.08 eV off on average, or 7% of the gap (18% at worst), where guessing mid-gap is 27% off. Any that it didn't find in the gap (2) count as at its edge. That passed our mark. For impurities of all sorts it missed our pass mark in Ge, since it lacked over a fifth of the levels and it often mistook the change from one guest to another: 29 levels were 24% of the gap off on average, and mostly too high. The tests of the method as it's run here weren't blind: the calculation, and our rules for which values count, were refined after results on those cases had been seen, though nothing was fitted to them. Formation energies were checked only for 8 interstitial 3d metals in Si, and were 0.43 eV (16%) from measured ones on average, and mostly too low.", "formation_energies": "They are VASP's, all shifted by under 0.01 eV, which is our DFT code's difference from it on single points at a charge of +2, each with its own elements. That is because VASP's PAW files here are lighter."}, "values": {"host_band_gap_in_HSE06_eV": 0.72, "stable_charges": [2, 1, 0], "further_charges_may_be_stable": true, "transition_levels": [{"charges": "+2/+1", "rests_on": "a hydrogen-like model with r²SCAN's band mass", "above_valence_band_eV": 0.72, "below_conduction_band_eV": 0.0, "kind": "shallow donor"}, {"charges": "+1/0", "rests_on": "a hydrogen-like model with r²SCAN's band mass", "above_valence_band_eV": 0.72, "below_conduction_band_eV": 0.0, "kind": "shallow donor"}], "formation_energy_with_fermi_level_at_valence_band_top_eV": {"+2": 0.34, "+1": 1.05, "0": 1.77}, "formation_energy_with_fermi_level_in_mid_gap_eV": 1.06, "growth_for_these_energies": {"favours_the_defect": "most", "chemical_potentials_from_elements_at_0_K_eV": {"Mg": -1.61}, "in_equilibrium_with": ["elemental Pb", "solid MgSe from the Materials Project"]}}, "bader_charges": {"method": "Bader's partition of r²SCAN+rVV10's density in our DFT code, on VASP's structures and spins, in units of e. They are usually much smaller than formal charges.", "by_the_cell's_charge": {"+2": {"guest": 1.64, "nearest_neighbours": [{"element": "Pb", "count": 4, "mean_charge": 0.87, "in_the_perfect_crystal": 0.96}, {"element": "Se", "count": 4, "mean_charge": -1.1, "in_the_perfect_crystal": -0.96}]}}}, "second_code": {"method": "Our DFT code repeated the stable states in r²SCAN+rVV10 as single points on VASP's structures and spins, with its own PAW files and its own energies of the elements. It then searched each for a lower electronic state, with the spin free and the atoms held. The structures, the band edges, any change in a larger supercell and any hydrogen-like estimate are taken from the first calculation, so those aren't checked.", "formation_energy_from_the_elements_in_mid_gap": {"VASP_eV": -0.56, "dft_eV": -0.56, "difference_as_percent": 0.2}, "search_by_charge": {"+2": "It found no state more than 0.05 eV lower."}}}, "HSE06": {"method": {"name": "HSE06 supercell at one k-point, with the atoms relaxed from where r²SCAN+rVV10 left them after a search in PBEsol, and corrected for its size, with r²SCAN+rVV10's changes of energy in a larger supercell of 128 atoms at four k-points", "program": "Our DFT code, after the semilocal runs in VASP 6.6.1, with our own scripts for the search, the relaxations and the size correction", "known_error": "As it's run here, against 9 measured levels of interstitials (all in Si or Ge), this method was 0.13 eV off on average, or 12% of the gap (28% at worst), where guessing mid-gap is 26% off. Any that it didn't find in the gap (2) count as at its edge. That missed our pass mark, since it lacked over a fifth of the levels. It gave no value for 1 more. For impurities of all sorts it missed our pass mark in Ge, since it lacked over a fifth of the levels and it often mistook the change from one guest to another: 30 levels were 24% of the gap off on average, and mostly too high. The tests of the method as it's run here weren't blind: the calculation, and our rules for which values count, were refined after results on those cases had been seen, though nothing was fitted to them."}, "values": {"host_band_gap_eV": 0.72, "stable_charges": [2, 1, 0], "further_charges_may_be_stable": true, "transition_levels": [{"charges": "+2/+1", "rests_on": "a hydrogen-like model with r²SCAN's band mass", "above_valence_band_eV": 0.72, "below_conduction_band_eV": 0.0, "kind": "shallow donor"}, {"charges": "+1/0", "rests_on": "a hydrogen-like model with r²SCAN's band mass", "above_valence_band_eV": 0.72, "below_conduction_band_eV": 0.0, "kind": "shallow donor"}]}}, "DD-RSH-CAM": {"method": {"name": "DD-RSH-CAM supercell at one k-point, with the atoms relaxed from where r²SCAN+rVV10 left them after a search in PBEsol, and corrected for its size, with r²SCAN+rVV10's changes of energy in a larger supercell of 128 atoms at four k-points", "program": "Our DFT code, after the semilocal runs in VASP 6.6.1, with our own scripts for the search, the relaxations and the size correction", "known_error": "As it's run here, against 9 measured levels of interstitials (all in Si or Ge), this method was 0.23 eV off on average, or 20% of the gap (54% at worst), and mostly too high, where guessing mid-gap is 26% off. Any that it didn't find in the gap (2) count as at its edge. That missed our pass mark, since it lacked over a fifth of the levels. It gave no value for 1 more. For impurities of all sorts it missed our pass mark in Ge, since it lacked over a fifth of the levels and it often mistook the change from one guest to another: 30 levels were 23% of the gap off on average, and mostly too high. The tests of the method as it's run here weren't blind: the calculation, and our rules for which values count, were refined after results on those cases had been seen, though nothing was fitted to them."}, "values": {"host_band_gap_eV": 0.54, "stable_charges": [2, 1, 0], "further_charges_may_be_stable": true, "transition_levels": [{"charges": "+2/+1", "rests_on": "a hydrogen-like model with r²SCAN's band mass", "above_valence_band_eV": 0.54, "below_conduction_band_eV": 0.0, "kind": "shallow donor"}, {"charges": "+1/0", "rests_on": "a hydrogen-like model with r²SCAN's band mass", "above_valence_band_eV": 0.54, "below_conduction_band_eV": 0.0, "kind": "shallow donor"}]}}}, "agreement": "The functionals r²SCAN+rVV10, HSE06 and DD-RSH-CAM agree that this defect can turn positive (a donor level), and that it is stable at a charge of +2, +1 and 0. A level counts here however deep it is, and needn't dope the crystal. Further charges may be stable in each. Of the levels that can be compared, (+2/+1) differs most: r²SCAN+rVV10, HSE06 and DD-RSH-CAM make it shallow by the same hydrogen-like model, and differ by under 1% of the gap. These results aren't independent: the hybrids start from r²SCAN+rVV10's structures and spins, or from each other's, and try no other charge, and r²SCAN+rVV10 takes HSE06's band edges.", "formation_energy_from_the_elements_in_mid_gap": {"about": "The guest comes from its element at 0 K, and any atom that it replaces returns to its own, so no compound limits their chemical potentials. The Fermi level is in the middle of HSE06's gap, and each method has its own lowest charge there. The elements have r²SCAN's structures and magnetic orders in each method, but for weak moments and moves worth under 0.05 eV, and any change that r²SCAN found in a larger supercell is added in each. Unless it's noted otherwise, the r²SCAN and rev-vdW-DF2 values are VASP's, shifted by our DFT code's difference from it on single points in r²SCAN. The HSE06 value comes from the same code and supercells as its levels, with no dispersion forces. The rev-vdW-DF2 value comes from single points in VASP on r²SCAN's structures and spins, at each charge within 0.5 eV of the lowest in r²SCAN. HSE06's and rev-vdW-DF2's formation energies haven't been checked against measurements.", "r²SCAN+rVV10": {"program": "VASP, shifted towards our DFT code", "charge": 2, "energy_eV": -0.56}, "HSE06": {"program": "our DFT code", "charge": 2, "energy_eV": -0.54, "by_charge_with_fermi_level_at_valence_band_top_eV": {"+2": -1.26}}, "rev-vdW-DF2": {"program": "VASP, shifted towards our DFT code", "charge": 2, "energy_eV": -0.39}, "agreement": {"on_the_sign": "they agree", "spread_eV": 0.17, "spread_as_percent_of_the_mean_size": 34}}, "explaining_quantities": {"about": "These are for the first supercell, and the charges that came out stable, except those whose energy is only an estimate. Each functional relaxes from the last one's structure, and stops once it's predicted to gain under 8 meV more (16 in r²SCAN, after its first step), so distances may be a few hundredths of an Å off its own minimum, or still the last one's. One k-point can split bonds that should be equal, by as much as 6% for a soft centre in a narrow gap, and so a splitting of that size doesn't show a real distortion. A guest's move off its site may be false too. Orbitals are Kohn–Sham ones at the supercell's one k-point, which misses the band edges, and count from that functional's own valence-band top with no correction for the cell's charge, so they aren't transition levels. The nearest atoms needn't all be bonded.", "host_band_edges_on_r²SCAN+rVV10's_structure_with_the_mean_potentials_aligned": {"r²SCAN+rVV10": {"valence_band_top_eV": 0.0, "conduction_band_bottom_eV": 0.57}, "HSE06": {"valence_band_top_eV": -0.12, "conduction_band_bottom_eV": 0.6}}, "host_static_permittivity_in_r²SCAN_principal_values": [215.4, 215.4, 215.4], "r²SCAN+rVV10": {"moments_and_shares": "within VASP's atomic spheres", "by_charge": {"+2": {"no_atom_moved_in_this_functional": true, "nearest_atoms_Å": {"Se": [2.58, 2.58, 2.6, 2.6], "Pb": [3.07, 3.07, 3.08, 3.08]}, "largest_move_of_a_host_atom_Å": 0.43, "the_cell's_moment_μB": 0, "highest_filled_orbital": {"eV": -0.37, "percent_on_the_guest": 0}, "lowest_empty_orbital": {"eV": 0.78, "percent_on_the_guest": 1}}}}, "HSE06": {"moments_and_shares": "Hirshfeld's and Voronoi's, in our DFT code", "by_charge": {"+2": {"nearest_atoms_Å": {"Se": [2.57, 2.57, 2.58, 2.59], "Pb": [3.07, 3.07, 3.08, 3.08]}, "largest_move_of_a_host_atom_Å": 0.43, "the_cell's_moment_μB": 0, "highest_filled_orbital": {"eV": -0.41, "percent_on_the_guest": 0}, "lowest_empty_orbital": {"eV": 0.97, "percent_on_the_guest": 2}}}}, "DD-RSH-CAM": {"moments_and_shares": "Hirshfeld's and Voronoi's, in our DFT code", "by_charge": {"+2": {"nearest_atoms_Å": {"Se": [2.57, 2.57, 2.58, 2.59], "Pb": [3.06, 3.06, 3.07, 3.07]}, "largest_move_of_a_host_atom_Å": 0.42, "the_cell's_moment_μB": 0, "highest_filled_orbital": {"eV": -0.44, "percent_on_the_guest": 0}, "lowest_empty_orbital": {"eV": 0.79, "percent_on_the_guest": 2}}}}}, "structure": {"host": {"relaxed_in": "r²SCAN+rVV10", "relaxed_by": "our DFT code", "cell": {"a": 6.141}, "sites": [["Pb", "4a", 0, 0, 0], ["Se", "4b", 0.5, 0.5, 0.5]], "starting_structure": "a measured one from the Crystallography Open Database"}, "defect_in_r²SCAN+rVV10": {"supercell_vectors_Å": [[9.211, 0.0, -9.211], [0.0, 9.211, -9.211], [9.211, 9.211, 0.0]], "the_16_nearest_atoms_from_the_guest_by_charge_Å": {"+2": [["Se", 1.51, 1.45, -1.52], ["Se", -1.51, 1.45, 1.51], ["Se", 1.5, -1.5, 1.5], ["Se", -1.5, -1.5, -1.51], ["Pb", 1.78, 1.76, 1.78], ["Pb", -1.79, 1.75, -1.79], ["Pb", -1.76, -1.82, 1.75], ["Pb", 1.75, -1.82, -1.76], ["Pb", 1.53, 4.55, -1.54], ["Pb", -1.54, 4.55, 1.53], ["Pb", 4.59, 1.51, -1.55], ["Pb", -1.55, 1.51, 4.59], ["Pb", -4.6, 1.51, 1.55], ["Pb", 1.55, 1.51, -4.6], ["Pb", 4.6, -1.58, 1.53], ["Pb", 1.53, -1.58, 4.6]]}}}, "notes": {"on all the methods": ["Charges from +2 to 0 were calculated, in a supercell of 54 atoms whose images lie 13.0 Å apart. There, at one mean-value k-point, away from Γ, VASP relaxed 21 defect structures with PBEsol, and then, with r²SCAN+rVV10, the best at each charge that the defect held. A relaxation stops, often at its first step in the second functional, once it is predicted to gain under 4 meV more in the first or 8 meV in the second (16 after its first step), and that gain is counted. One that runs out of steps may have up to 50 meV left. The size correction (after Kumagai and Oba) uses a static permittivity of over 200. Of the structures in PBEsol, 16 began from random places, at a charge of +2. An earlier best structure at each such charge was also relaxed further in PBEsol, towards a tolerance of 0.2 meV. Where PBEsol left other forms near the best there, the lowest few were relaxed in r²SCAN+rVV10 too. That stage found no clearly lower state that is counted.", "No run was made at a negative charge, since the search stops where PBEsol shows no level of the defect's own for more electrons, so such a state isn't ruled out.", "Only its likeliest places and some random ones were calculated, so a lower one may have been missed.", "A guest that takes a host atom's site, and leaves that atom between the others, can count as this defect too, but the search often misses such forms. The values aren't compared with those of the two as separate defects, which may cost less.", "Only the nearest neighbours are listed, so longer bonds may be left out.", "Every value leaves out spin–orbit coupling, which in r²SCAN+rVV10 narrows the host's gap by 0.54 eV (95%).", "The host was relaxed with its symmetry kept. On a coarser k-mesh that both codes took, VASP's gap with the supercell's PAW files differs from our DFT code's in HSE06 by +0.020 eV (+2.7%), and in DD-RSH-CAM by +0.061 eV (+11.4%). The conduction-band bottom is set by our DFT code's gap, so depths below it from VASP's cells would change by as much against VASP's own.", "DD-RSH-CAM's share of exact exchange comes from the electronic permittivity in r²SCAN, and wasn't made self-consistent. Fitted to the screening in the random-phase approximation on r²SCAN's bands, its inverse range is 1.19 Å⁻¹.", "Spin–orbit coupling closes the host's gap in r²SCAN, or nearly does, and may invert its bands, so that gap's change may understate how far the edges move.", "The search can still miss a lower structure. In 91 settled defects of a random sample, twelve further random starting structures at each charge that they held lowered the least energy at some Fermi level by over 0.1 eV in 11, in r²SCAN's first supercell. The median of those falls was 0.4 eV (17% of the gap), and the largest 1.9 eV. Counting unstable charges too, 27 of 424 states fell by over 0.1 eV. This record's search had one more round than was tested there, and how often that still misses a structure wasn't measured.", "To scale any error here, 0.1 eV is 14% of this crystal's gap in HSE06. The tests and other runs of ours that the methods' notes cite mostly used earlier builds of the programs."], "on r²SCAN+rVV10": ["Aligned by the mean electrostatic potential, HSE06's valence-band top lies 0.12 eV below r²SCAN+rVV10's, and its conduction-band bottom 0.03 eV above r²SCAN+rVV10's, whose gap is 0.57 eV with the supercell's settings. Unless it is said below, a deep level stays put while those edges move, so its depth changes by that edge's shift.", "With r²SCAN+rVV10, VASP also relaxed the states that are stable or nearly so in a larger supercell, of 128 atoms whose images lie 17.4 Å apart, and corrected them likewise. That changed their energies by −0.06 eV at +2. In that cell they and the perfect crystal were last relaxed with four k-points in place of one, which by itself changed their energies by up to 0.01 eV. The results include those changes, while the structures are the first cell's. Any other charge takes the change of the nearest one that was repeated. Counting from the valence-band top, the first cell alone gave (+2/+1) shallow, under 0.01 eV from the conduction-band bottom by a hydrogen-like model; (+1/0) shallow, under 0.01 eV from the conduction-band bottom by a hydrogen-like model.", "The level (+2/+1) is shallow: no deeper state of its electron was found by a search that began in PBEsol, and a hydrogen-like model with a calculated band mass of 0.17 free-electron masses binds it by under 0.01 eV. The level (+1/0) is shallow: no deeper state of its electron was found by a search that began in PBEsol, and a hydrogen-like model with a calculated band mass of 0.17 free-electron masses binds it by under 0.01 eV.", "At a charge of +2, it has 4 Se at 2.59 Å and 4 Pb at 3.08 Å.", "From its element at 0 K, whatever else that would form, it costs 1.61 eV less.", "The chemical potentials rest on energies at 0 K in r²SCAN+rVV10, by our DFT code, of the elements, the host and any competing phases, each relaxed within its symmetry and searched for lower magnetic states in small cells. Those phases were picked from lists of known and predicted crystals by earlier calculations and learned potentials' estimates, so one may have been missed. Unmeasured cells that seem to be only the host with a little of the guest weren't counted."], "on HSE06": ["Our DFT code then relaxed the perfect cell and two of the defect's structures in HSE06, on the same lattice but without dispersion forces. The perfect cell's atoms hardly moved. The valence-band top is the perfect cell's highest level, moved by HSE06's step from its k-point to the true top, and the gap of 0.7 eV is HSE06's by our DFT code.", "At each structure's end our DFT code searched for a lower electronic state, with the net spin free. The atoms were held in that search, so it can miss a state that is lower only once they have moved. For the states that count it found none more than 0.03 eV lower.", "With r²SCAN+rVV10, VASP also relaxed the states that are stable or nearly so in a larger supercell, of 128 atoms whose images lie 17.4 Å apart, and corrected them likewise. That changed their energies by −0.06 eV at +2. In that cell they and the perfect crystal were last relaxed with four k-points in place of one, which by itself changed their energies by up to 0.01 eV. HSE06 wasn't run in that cell, and its energies at those charges are given the same changes. Any other charge takes the change of the nearest one that was repeated.", "As the Fermi level rises through the gap, the defect's charge goes from +2 to +1, then 0. (+2/+1) is shallow: no deeper state of its electron was found, and a hydrogen-like model with a calculated band mass of 0.17 free-electron masses binds it by under 0.01 eV. (+1/0) is shallow: no deeper state of its electron was found, and a hydrogen-like model with a calculated band mass of 0.17 free-electron masses binds it by under 0.01 eV. No negative state was found to be stable in the gap.", "Counting from the valence-band top, the study from r²SCAN+rVV10's energies, in the same gap, has (+2/+1) shallow, under 0.01 eV from the conduction-band bottom by a hydrogen-like model; (+1/0) shallow, under 0.01 eV from the conduction-band bottom by a hydrogen-like model.", "At a charge of +2, it has 4 Se at 2.58 Å and 4 Pb at 3.08 Å.", "The defect's own relaxation in HSE06 gained 0.01 eV at +2 and 0.01 eV at +1.", "A shallow level's depth isn't the hybrid's own, since the model takes the mass and permittivity that the study in r²SCAN used."], "on DD-RSH-CAM": ["Our DFT code then relaxed the perfect cell and two of the defect's structures in DD-RSH-CAM, on the same lattice but without dispersion forces. The perfect cell's atoms hardly moved. The valence-band top is the perfect cell's highest level, moved by DD-RSH-CAM's step from its k-point to the true top, and the gap of 0.5 eV is DD-RSH-CAM's by our DFT code. DD-RSH-CAM's share of exact exchange falls from 100% at short range to 6% at long range, which is the inverse of the crystal's electronic permittivity, and is half way between at 0.4 Å.", "At each structure's end our DFT code searched for a lower electronic state, with the net spin free. The atoms were held in that search, so it can miss a state that is lower only once they have moved. For the states that count it found none more than 0.03 eV lower.", "With r²SCAN+rVV10, VASP also relaxed the states that are stable or nearly so in a larger supercell, of 128 atoms whose images lie 17.4 Å apart, and corrected them likewise. That changed their energies by −0.06 eV at +2. In that cell they and the perfect crystal were last relaxed with four k-points in place of one, which by itself changed their energies by up to 0.01 eV. DD-RSH-CAM wasn't run in that cell, and its energies at those charges are given the same changes. Any other charge takes the change of the nearest one that was repeated.", "As the Fermi level rises through the gap, the defect's charge goes from +2 to +1, then 0. (+2/+1) is shallow: no deeper state of its electron was found, and a hydrogen-like model with a calculated band mass of 0.17 free-electron masses binds it by under 0.01 eV. (+1/0) is shallow: no deeper state of its electron was found, and a hydrogen-like model with a calculated band mass of 0.17 free-electron masses binds it by under 0.01 eV. No negative state was found to be stable in the gap.", "Counting from the valence-band top, the study from r²SCAN+rVV10's energies, in HSE06's gap of 0.7 eV, has (+2/+1) shallow, under 0.01 eV from the conduction-band bottom by a hydrogen-like model; (+1/0) shallow, under 0.01 eV from the conduction-band bottom by a hydrogen-like model.", "At a charge of +2, it has 4 Se at 2.58 Å and 4 Pb at 3.07 Å.", "The defect's own relaxation in DD-RSH-CAM gained 0.01 eV at +2 and 0.00 eV at +1.", "A shallow level's depth isn't the hybrid's own, since the model takes the mass and permittivity that the study in r²SCAN used."]}, "run_times": ["HSE06 single point, with a search for lower states, in our DFT code (54 atoms): 208 s on 8 vCPUs (AMD EPYC).", "HSE06 relaxation, with a search for lower states, in our DFT code, 3 runs (54 to 55 atoms): 107 to 693 s each on 8 vCPUs (AMD EPYC, Intel Xeon).", "HSE06 band edges of the host in our DFT code (2 atoms): 6 s on 16 vCPUs (AMD EPYC).", "DD-RSH-CAM single point, with a search for lower states, in our DFT code (54 atoms): 393 s on 8 vCPUs (AMD EPYC).", "DD-RSH-CAM relaxation, with a search for lower states, in our DFT code, 3 runs (54 to 55 atoms): 129 to 1,931 s each on 8 vCPUs (AMD EPYC, Intel Xeon).", "DD-RSH-CAM band edges of the host in our DFT code (2 atoms): 6 s on 16 vCPUs (AMD EPYC).", "HSE06 single point of a reference in our DFT code (2 atoms): 17 s on 8 vCPUs (AMD EPYC).", "r²SCAN+rVV10 single point, with a search for lower states, in our DFT code, 2 runs (54 to 55 atoms): 60 to 64 s each on 8 vCPUs (AMD EPYC).", "r²SCAN+rVV10 single point of a reference in our DFT code (2 atoms): 5 s on 8 vCPUs (Intel Xeon)."]}